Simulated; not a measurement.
{"formula": "Ag2CdSiS4", "space_group": "Pmn2_1", "property": "surface energy and band edges", "of": {"face": "(1 2 0)", "termination": "Ag, with S at 0.10 Å, Cd (out of CdS) at 0.45 Å, S (out of CdS) at 0.65 Å and S at 1.55 Å beneath it as cut"}, "method": {"name": "r²SCAN on a slab, with HSE06 for the band edges that are marked so", "program": "dft", "known_error": "In our tests on ten faces, ionisation energies were on average 0.4 eV off in HSE06 and 0.8 in r²SCAN, and up to 1.1 and 1.7 too low (MgO), and seven faces' affinities 0.3 and 0.4 eV off on average, and up to 0.9 and 1.2; the surface energy is untested."}, "notes": ["The cut isn't flat, but goes round some atoms.", "The cut breaks 7.2 Ag–S (2.56 Å) and 1.8 Cd–S (2.58 Å) bonds per nm², for the two new faces together.", "The slab is bare and stoichiometric. A learned potential (PET-OMat) chose its cut and starting positions, from which r²SCAN relaxed it, with its middle held. A reconstruction may have been missed.", "The remaining notes are on the crystal's structure and ground state.", "r²SCAN puts Cu's and Ag's filled d levels too high, so such a compound's gap is typically 0.6 to 1.1 eV too narrow, and can close."], "structure": {"cell": {"a": 7.648, "b": 7.045, "c": 6.606}, "sites": [["Ag", "4b", 0.2397, 0.173, 0], ["Cd", "2a", 0, 0.3633, 0.4814], ["Si", "2a", 0, 0.6766, 0.9834], ["S", "2a", 0, 0.3945, 0.8679], ["S", "2a", 0, 0.6815, 0.3057], ["S", "4b", 0.2263, 0.8279, 0.88]], "relaxed_in": "r²SCAN", "starting_structure": "a calculated one from the Materials Cloud three-dimensional crystals database, as copied in the data set Massive Atomic Diversity", "slab": {"atoms": 96, "thickness_A": 19.2, "surface_cell": {"a": 6.61, "b": 16.84, "gamma": 90.0}}}, "values": {"surface_energy_J_per_m2": 0.26, "ionisation_energy_eV": 5.56, "electron_affinity_eV": 4.04, "ionisation_energy_hse06_eV": 6.02, "electron_affinity_hse06_eV": 3.81, "gap_at_face_eV": 1.52, "tensile_surface_stress_averaged_over_directions_N_per_m": 0.1, "outer_atoms_move_out_from_slab_middle_A": {"Ag": -0.49}}, "ground_state": {"method": "r²SCAN", "program": "dft", "energy_above_hull_meV_per_atom": 0, "magnetic_order": "none"}, "run_times": {"this_property": ["The learned potential PET-OMat, first guess at the structure, which DFT may not use (16 atoms): 8 s on 4 vCPUs (AMD EPYC).", "The learned potential PET-OMat, screening and relaxations of candidate slabs, 3 runs (at most 128 atoms): from 59 s (1 face) to 8.7 min (14 faces) on 16 vCPUs (AMD EPYC), summing to 12 min.", "r²SCAN relaxation in a fixed cell, 6 runs (cell with vacuum): from 1.9 min (32 atoms, 6 k-points, 4 steps) to 7.7 min (96 atoms, 3 k-points, 7 steps) on 16 vCPUs, summing to 18 min.", "r²SCAN single point, 7 runs: from 11 s (16 atoms, 48 k-points) to 52 s (32 atoms, 8 k-points, cell with vacuum) on 4 vCPUs (AMD EPYC), summing to 2.8 min.", "r²SCAN single point, 5 runs (cell with vacuum): from 20 s (64 atoms, 2 k-points) to 5.6 min (96 atoms, 8 k-points) on 16 vCPUs, summing to 13 min.", "r²SCAN single point with band energies, 3 runs (cell with vacuum): from 97 s (48 atoms, 8 k-points, bands at 14 k-points) to 21 min (96 atoms, 8 k-points, bands at 14 k-points) on 16 vCPUs (AMD EPYC), summing to 25 min.", "r²SCAN single point with band energies, 2 runs (16 atoms, bands at 1 k-point): 8 s (24 k-points) and 10 s (36 k-points) on 4 vCPUs (AMD EPYC).", "HSE06 single point, 3 runs: from 89 s (16 atoms, 36 k-points) to 5.3 min (32 atoms, 4 k-points, cell with vacuum) on 16 vCPUs (AMD EPYC), summing to 11 min.", "HSE06 single point (64 atoms, 2 k-points, cell with vacuum): 26 min on 32 vCPUs (AMD EPYC).", "Together these used 35 vCPU-hours.", "These runs were for 3 cuts of its faces together."]}}